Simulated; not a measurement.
{"formula": "Sr2AlSi3", "space_group": "Imm2", "property": "phonon-limited electrical resistivity", "method": {"name": "Harmonic phonons and their coupling to the electrons by linear response in r²SCAN, without spin–orbit coupling, and then the Boltzmann equation, whose result our own script scales to the converged plasma energy", "program": "dft", "known_error": "In our tests it gave 0.35 to 1.6 times the measured resistivities of 37 compounds, and typically 0.85 times."}, "notes": ["The mesh of phonons stands for a supercell 12 Å wide. The electrons' smearing of 0.4 eV, with which the phonons were calculated, can hide a weak charge-density wave. For the sums over the Fermi surface, the phonons and their coupling were interpolated onto a much denser mesh.", "The resistivity that is given without an axis is the inverse of the conductivity's mean over directions, the mean free path is a mean too, and the plasma energy a root mean square.", "In our tests on 20 superconductors, λ in r²SCAN was typically 1.5 times the value inferred from experiment."], "caution": "Some of these results are doubtful; see the notes after them.", "structure": {"cell": {"a": 4.393, "b": 4.449, "c": 14.395}, "sites": [["Sr", "2a", 0, 0, 0], ["Sr", "2b", 0, 0.5, 0.2587], ["Al", "2a", 0, 0, 0.5878], ["Si", "2a", 0, 0, 0.4177], ["Si", "2b", 0, 0.5, 0.6734], ["Si", "2b", 0, 0.5, 0.8366]], "relaxed_in": "r²SCAN", "starting_structure": "a calculated one from the Alexandria database"}, "values": {"resistivity_300K_microohm_cm": 38, "resistivity_by_axis_300K_microohm_cm": {"a": 25, "b": 46, "c": 56}, "resistivity_rise_300K_percent_per_K": 0.37, "resistivity_77K_microohm_cm": 5.4, "resistivity_of_8nm_wire_along_best_of_three_axes_300K_microohm_cm": 37, "current_weighted_mean_free_path_300K_nm": 5.9, "drude_lifetime_300K_fs": 8.4, "electronic_thermal_conductivity_by_wiedemann_franz_300K_W_per_m_K": 19, "plasma_energy_eV": 3.9, "plasma_energy_by_axis_eV": {"a": 4.9, "b": 3.4, "c": 3.1}, "root_mean_square_fermi_speed_1e6_m_per_s": 0.63, "states_of_both_spins_at_fermi_level_per_eV_per_atom": 0.35, "electron_phonon_coupling_lambda": 0.5, "transport_electron_phonon_coupling": 0.52, "phonon_energy_below_which_half_of_the_transport_coupling_lies_meV": 19, "phonon_energy_below_which_half_of_the_resistivity_at_77K_lies_meV": 15}, "ground_state": {"method": "r²SCAN", "program": "dft", "energy_above_hull_meV_per_atom": 30, "magnetic_order": "none"}, "notes_on_the_results": {"notes": ["In μΩ cm, the resistivity is 1207 times the transport coupling, λ_tr, over the square of the plasma energy in eV, times 0.94 for how fully 300 K excites the phonons, and times 0.98 for the rest: the current favours the states that scatter least, and the bands change within kT of the Fermi level. The rise with temperature and the value at 77 K are by Ziman's formula, which at 77 K lay 10 to 80% above the full Boltzmann equation in our tests.", "The wire is a square one along a, the best of three directions at right angles, whose walls scatter every electron diffusely. Wires in other directions may differ: in our two tests on cubic metals, they gave up to 7% more in NiAl, and about twice as much in ReO₃.", "The mean free path isn't scaled to the converged plasma energy, and its convergence with the mesh for the Fermi surface wasn't checked. With an eighth of the points on the mesh for the Fermi surface, the resistivity comes out within 1%, and the wire's differs by 1%. The full mesh's density of states is within 3% of the converged one. The phonons' own mesh wasn't refined. The phonons were calculated directly at none of the wavevectors that would double the primitive cell, so an instability there could be missed."]}, "run_times": {"this_property": ["r²SCAN single point, 2 runs (6 atoms): 7 s (64 k-points) and 11 s (720 k-points) on 4 vCPUs (Intel Xeon).", "r²SCAN relaxation (6 atoms, 288 k-points, 4 steps): 14 s on 4 vCPUs (Intel Xeon 6975P-C).", "r²SCAN DFPT electron–phonon coupling with its ground state, Boltzmann resistivity and Eliashberg equations (6 atoms, 243 k-points, 9-point q-mesh, 4,608-point fine k- and q-mesh): 35 min on 16 vCPUs (AMD EPYC).", "Together these used 9.3 vCPU-hours."]}}